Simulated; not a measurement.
{"formula": "TeSe", "space_group": "P2_12_12_1", "property": "effective masses", "method": {"name": "r²SCAN+rVV10 without spin–orbit coupling or phonons, as the bare bands' conductivity masses, averaged over each edge's carriers at 300 K", "program": "The DFT code and BoltzTraP2 26.3.1", "known_error": "In our tests against HSE06 with spin–orbit coupling, r²SCAN's mean masses were 8% off for the electrons of 12 semiconductors and 13% off for the holes of nine, which were mostly too light."}, "notes": ["A carrier's mass is the harmonic mean over directions.", "The distance to the next band is the least at one k-point, among the states within 0.1 eV of the edge.", "Spin–orbit coupling on its heavy atoms can change the masses markedly.", "Spin–orbit coupling splits a degenerate valence top, and can make the holes' density-of-states mass lighter.", "Coordinates of k are in the reciprocal axes of the conventional cell.", "The remaining notes are on the crystal's structure and ground state.", "Without spin–orbit coupling, a narrow gap in r²SCAN+rVV10 of a compound of Sb, Te, Hg or Tl can be too wide as well as too narrow."], "values": {"electron_mass_mₑ": 0.54, "electron_masses_by_direction_mₑ": {"along c": 0.23, "along a": 0.94, "along b": 10}, "electron_density_of_states_mass_mₑ": 2.6, "effective_density_of_conduction_states_at_300_K_per_cm3": 1.1e+20, "conduction_bottom_at": "near k = (0.46, 0.04, 0)", "distance_to_the_next_conduction_band_eV": 0.0, "hole_mass_mₑ": 1.1, "hole_masses_by_direction_mₑ": {"along a": 0.59, "along c": 1.6, "along b": 2.2}, "hole_density_of_states_mass_mₑ": 2.1, "effective_density_of_valence_states_at_300_K_per_cm3": 7.8e+19, "valence_top_at": "zone-boundary point k = (0, 0.5, 0)", "distance_to_the_next_valence_band_eV": 0.0}, "structure": {"cell": {"a": 6.695, "b": 7.568, "c": 11.015}, "sites": [["Te", "4a", 0.2242, 0.0316, 0.396], ["Te", "4a", 0.2333, 0.6391, 0.1926], ["Se", "4a", 0.0915, 0.5733, 0.5513], ["Se", "4a", 0.1206, 0.0679, 0.6167]], "relaxed_in": "r²SCAN+rVV10", "starting_structure": "a calculated one from the Alexandria database"}, "ground_state": {"method": "r²SCAN+rVV10", "program": "dft", "energy_above_hull_meV_per_atom": 83, "magnetic_order": "none"}, "notes_on_the_results": {"notes": ["Two bands meet at the valence top.", "The remaining notes are on the crystal's structure and ground state.", "Another structure of this formula, one from the Materials Project in space group P1, lies 81 meV per atom below the crystal."]}, "run_times": {"this_property": ["r²SCAN+rVV10 single point with band energies, 6 runs (16 atoms, 54 k-points): from 26 s (bands at 24 k-points) to 2.1 min (bands at 320 k-points) on 16 vCPUs (AMD EPYC), summing to 7.9 min.", "r²SCAN+rVV10 single point with band energies (16 atoms, 54 k-points, bands at 2 k-points): 32 s on 4 vCPUs (AMD EPYC).", "BoltzTraP2, band interpolation and Boltzmann transport (16 atoms, 7 bands, 637 irreducible k-points): 16 s on 4 vCPUs (Intel Xeon).", "Together these used 2.2 vCPU-hours."]}}